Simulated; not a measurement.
{"material": "amorphous Si₁₃Sb₇Te₈₀", "family": "selector and phase-change alloys", "design": {"base": "Te", "second": "Sb", "second_percent": 7, "third": "Si", "third_percent": 13, "fourth": null, "fourth_percent": 0}, "nominal_atomic_percent": {"Sb": 7.0, "Si": 13.0, "Te": 80.0}, "method": "One cell of this glass, which learned potentials quenched from the melt and DFT then relaxed. One cell's values scatter about the glass's. The melts were cooled under a load, which was chosen to bring six trial glasses near their measured densities. So fast a quench leaves more disorder than a real glass has, and the composition may really crystallise or unmix. VASP then calculated the cells in r²SCAN+rVV10 at one k-point, without spin. A cell counts as relaxed if no force is over 0.15 eV/Å. A learned potential proposes how the ions follow a strain or a field, and directions in which it slides are pinned. That can leave one cell's modulus a fifth too high. The moduli are Voigt's averages, an upper bound. Neighbours are counted within 0.4 Å of the sum of their covalent radii but not across four-membered rings, and their means are over the atoms. The mean bond length averages each kind of bond's median. The formation energy is from the elements' crystals and molecules, whose runs had their own cutoff and k-meshes, with no correction. The electrons' responses are plain r²SCAN's. The spectrum is of independent electrons on a finer mesh, with the empty bands raised by HSE06's shift. Tauc's line is fitted where α is 100,000 to 400,000 per cm. The index is at 1550 nm, from that spectrum alone. The index leaves out the defects' absorption, below the Tauc gap or under 0.25 eV in r²SCAN. A nearly gapless cell's index can be a fifth from the others'.", "check_against_measurements": {"summary": "Against measurements on chalcogenide films and glasses, this method's mean error, and its root-mean-square error in a change, were: density 3% low and 4% (32 cases, and 1 with no value); Young's modulus 14% low and 20% (32 cases); index 7% high and 11% (18 cases); dielectric constant κ 4% high and 24% (8 cases, and 2 with no value); Tauc gap 22% low and 29% (27 cases). Over amorphous materials of all sorts, they were 1% high and 2% for 50 bond lengths, and 1% high and 13% for 53 coordination numbers. Between like materials the Tauc gap did no better than predicting no change. There were too few cases to judge dielectric constant κ. No formation energy or thermal conductivity was compared.", "properties": {"density": {"bar": "met", "least_change_taken_as_resolved": "10%"}, "Young's modulus": {"bar": "missed, with an error in a change of 20%, against a bar of 13% and 44% for predicting no change", "least_change_taken_as_resolved": "22%"}, "refractive index": {"bar": "missed, with an error in a change of 11%, against a bar of 3.5% and 22% for predicting no change", "least_change_taken_as_resolved": "13%"}, "mean bond length": {"bar": "missed, with an error in a change of 2.7% among films, against a bar of 2% and 22% for predicting no change", "least_change_taken_as_resolved": "4%"}, "mean coordination number": {"bar": "missed, with an error in a change of 13% (15% among films), against a bar of 10% and 69% for predicting no change", "least_change_taken_as_resolved": "17%"}}, "failed": {"Tauc gap, between like materials": "an error in a change of 29%, against a bar of 9% and 24% for predicting no change"}}, "atoms_in_the_cell": {"Sb": 8, "Si": 13, "Te": 81}, "density_g_per_cm3": 5.234, "youngs_modulus_gpa": 19.405, "mean_coordination": 2.471, "mean_bond_length_angstrom": 2.715, "formation_energy_ev_per_atom": 0.052, "refractive_index": 3.958, "tauc_gap_ev": 0.941, "bulk_modulus_gpa": 14.332, "shear_modulus_gpa": 7.614, "hse06_gap_between_levels_at_gamma_ev": 0.36, "failures": ["It gave no response to a field. Its gap in r²SCAN is under 0.25 eV, which is too narrow for a finite field."], "structure_from_the_learned_potential": {"cubic_cell_side_angstrom": 15.22, "positions_angstrom": {"Sb": [[14.017, 4.605, 7.322], [1.676, 11.039, 8.796], [5.532, 2.459, 3.923], [13.717, 8.667, 8.313], [11.62, 9.169, 0.396], [9.195, 10.908, 12.505], [3.4, 6.352, 3.212], [9.848, 8.829, 8.046]], "Si": [[2.684, 5.487, 14.281], [6.906, 9.226, 10.039], [11.61, 1.531, 5.248], [8.174, 10.135, 4.342], [12.749, 0.627, 7.148], [12.575, 12.711, 9.523], [9.868, 1.312, 1.977], [14.194, 6.275, 14.326], [5.585, 4.103, 12.69], [6.099, 0.991, 8.456], [7.433, 1.897, 14.704], [1.303, 9.9, 5.364], [5.855, 9.361, 1.955]], "Te": [[11.001, 13.795, 11.177], [5.24, 6.48, 9.276], [11.81, 10.283, 9.855], [4.134, 0.825, 1.897], [1.166, 3.706, 8.715], [7.674, 14.812, 7.09], [5.923, 15.199, 10.783], [9.073, 11.52, 2.416], [11.904, 2.174, 8.987], [10.594, 14.941, 3.774], [2.995, 3.047, 4.992], [0.984, 6.505, 10.159], [14.049, 4.042, 13.2], [13.474, 1.166, 11.067], [7.897, 7.895, 1.474], [13.052, 6.238, 9.915], [8.398, 4.167, 0.146], [5.656, 10.109, 4.329], [11.758, 7.075, 2.26], [9.63, 2.483, 6.532], [6.799, 8.308, 7.683], [1.889, 11.307, 3.372], [1.159, 7.463, 13.818], [7.73, 0.177, 1.273], [0.014, 0.284, 6.951], [1.157, 0.306, 2.932], [14.197, 10.335, 0.408], [6.973, 3.302, 8.85], [2.304, 4.483, 1.368], [0.78, 1.238, 9.96], [10.876, 5.24, 6.352], [3.182, 9.39, 6.968], [14.229, 6.017, 1.601], [5.973, 5.101, 2.98], [0.421, 9.287, 10.644], [8.916, 11.251, 6.436], [5.046, 6.264, 13.85], [12.298, 7.631, 13.346], [3.746, 0.862, 7.444], [11.663, 11.182, 3.737], [14.505, 0.014, 14.493], [12.382, 3.469, 3.777], [4.451, 9.137, 10.657], [0.758, 6.802, 7.142], [4.7, 11.763, 11.882], [6.292, 11.471, 0.656], [14.871, 12.881, 10.481], [7.729, 11.616, 10.193], [2.742, 13.395, 5.007], [2.881, 13.096, 15.215], [0.23, 7.874, 4.402], [5.029, 14.053, 3.642], [11.815, 8.215, 6.05], [15.177, 2.009, 1.068], [3.973, 5.132, 6.776], [14.958, 3.821, 4.695], [4.995, 2.148, 14.204], [6.618, 4.445, 6.192], [14.885, 11.256, 6.797], [11.353, 1.383, 15.103], [11.402, 4.087, 14.296], [11.7, 13.537, 7.295], [9.104, 3.528, 2.881], [13.217, 12.498, 1.882], [6.027, 12.5, 7.399], [1.804, 14.867, 13.44], [4.119, 3.784, 10.673], [12.648, 12.578, 13.092], [2.05, 3.613, 12.693], [14.248, 14.573, 4.472], [8.788, 7.702, 4.145], [8.353, 13.445, 13.572], [10.728, 13.188, 15.143], [8.055, 4.228, 12.192], [7.091, 9.56, 13.851], [3.645, 8.422, 1.257], [10.253, 5.928, 9.018], [2.692, 10.892, 13.613], [8.427, 7.862, 11.502], [8.453, 1.303, 12.429], [4.04, 13.75, 9.154]]}}, "structure_relaxed_by_dft": {"cubic_cell_side_angstrom": 15.472, "positions_angstrom": {"Sb": [[14.316, 4.817, 7.509], [1.658, 11.21, 9.091], [5.562, 2.41, 3.88], [13.897, 8.889, 8.415], [11.904, 9.491, 0.144], [9.383, 10.459, 12.689], [3.467, 6.07, 3.2], [10.037, 8.895, 8.146]], "Si": [[2.622, 5.629, 14.548], [7.004, 9.4, 10.096], [11.981, 1.538, 5.165], [8.395, 10.221, 4.526], [13.11, 0.614, 7.08], [12.839, 13.021, 9.651], [10.106, 1.514, 1.867], [14.487, 6.391, 14.635], [5.589, 4.286, 12.995], [6.199, 0.838, 8.82], [7.495, 2.116, 14.962], [1.467, 10.082, 5.53], [5.939, 9.464, 2.118]], "Te": [[11.161, 14.106, 11.195], [5.541, 6.518, 9.509], [11.942, 10.612, 9.871], [4.103, 0.817, 1.98], [1.228, 3.871, 8.836], [7.778, 14.745, 7.627], [5.876, 0.01, 11.223], [9.46, 11.522, 2.631], [12.341, 2.344, 8.852], [10.95, 15.306, 3.583], [3.125, 3.134, 5.127], [0.791, 6.683, 10.461], [14.4, 4.171, 13.446], [13.805, 1.397, 11.022], [7.999, 7.996, 1.655], [13.223, 6.407, 10.019], [8.664, 4.37, 15.355], [5.877, 10.479, 4.425], [11.784, 7.429, 2.057], [10.005, 2.545, 6.393], [6.961, 8.381, 7.781], [2.045, 11.474, 3.518], [1.169, 7.655, 14.169], [7.798, 0.543, 1.428], [0.089, 0.085, 7.058], [0.891, 0.314, 3.068], [14.462, 10.563, 0.619], [7.248, 3.107, 9.092], [2.001, 4.534, 1.285], [0.908, 1.351, 9.992], [11.155, 5.28, 6.324], [3.322, 9.705, 7.21], [14.292, 6.328, 1.703], [6.042, 4.942, 2.741], [0.213, 9.446, 10.871], [9.115, 11.304, 6.668], [4.99, 6.415, 14.202], [12.671, 7.766, 13.53], [3.927, 0.776, 7.759], [11.986, 11.598, 3.921], [14.826, 15.338, 14.56], [12.92, 3.486, 3.765], [4.576, 9.166, 10.784], [0.801, 7.042, 7.396], [4.791, 11.851, 11.956], [6.356, 11.484, 0.656], [15.078, 13.18, 10.694], [7.917, 11.721, 10.524], [2.957, 13.594, 5.091], [3.037, 13.359, 15.227], [0.404, 8.013, 4.606], [5.086, 14.174, 3.472], [12.003, 8.342, 6.129], [14.641, 1.553, 1.336], [4.228, 5.085, 6.937], [15.36, 3.827, 4.989], [5.025, 2.355, 14.545], [6.824, 4.203, 6.56], [15.242, 11.41, 6.987], [11.358, 1.385, 15.071], [11.682, 4.082, 14.471], [11.903, 13.861, 7.423], [9.658, 3.821, 2.662], [13.264, 12.784, 1.778], [6.027, 12.547, 7.865], [2.006, 0.051, 13.899], [4.183, 3.961, 10.934], [12.457, 12.986, 13.353], [2.034, 3.806, 12.827], [14.614, 14.34, 4.698], [8.701, 7.712, 4.354], [8.156, 13.975, 13.473], [10.281, 13.452, 15.138], [8.015, 4.42, 12.422], [7.085, 9.62, 14.176], [3.705, 8.463, 1.518], [10.479, 5.836, 8.96], [2.434, 11.413, 13.381], [8.628, 8.001, 11.474], [8.44, 1.255, 12.696], [4.065, 13.83, 9.567]]}}, "run_times": ["melt and quench on a learned NEP in LAMMPS, and an anneal on PET-MAD-S 1.6, 6 runs (97 to 102 atoms): 849 to 942 s each on 4 vCPUs (AMD EPYC).", "r²SCAN+rVV10 relaxation in VASP, 6 runs (97 to 102 atoms): 1,300 to 3,199 s each on 16 vCPUs (AMD EPYC).", "r²SCAN response to a field in VASP, with no result, 2 runs: 87 to 128 s each on 16 vCPUs (AMD EPYC, Intel Xeon).", "r²SCAN+rVV10 elastic constants in VASP, 5 runs (97 to 102 atoms): 884 to 1,965 s each on 16 vCPUs (AMD EPYC).", "HSE06 levels in VASP, 4 runs (97 to 102 atoms): 167 to 258 s each on 16 vCPUs (AMD EPYC, Intel Xeon).", "r²SCAN optical spectrum in VASP, 4 runs (97 to 102 atoms): 517 to 844 s each on 16 vCPUs (AMD EPYC, Intel Xeon).", "r²SCAN response to a field in VASP, 2 runs (98 to 102 atoms): 7,586 to 18,657 s each on 16 vCPUs (AMD EPYC).", "r²SCAN+rVV10 force constants in VASP (98 atoms): 1,052 s on 16 vCPUs (AMD EPYC)."]}